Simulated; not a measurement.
{"material": "amorphous La₁₇Ta₁₃Bi₁₂Te₅₈ oxide", "family": "optical oxide films and glasses", "design": {"base": "Te", "second": "Ta", "second_percent": 13, "third": "La", "third_percent": 17, "fourth": "Bi", "fourth_percent": 12}, "nominal_atomic_percent": {"Bi": 4.11, "La": 5.82, "O": 65.75, "Ta": 4.45, "Te": 19.86}, "method": "One cell of this glass, which learned potentials quenched from the melt and DFT then relaxed. One cell's values scatter about the glass's. Springs kept the hot anions from pairing. So fast a quench leaves more disorder than a real glass has, and the composition may really crystallise or unmix. VASP then calculated the cells in r²SCAN+rVV10 at one k-point, without spin. A cell counts as relaxed if no force is over 0.15 eV/Å. A learned potential proposes how the ions follow a strain or a field, and directions in which it slides are pinned. That can leave one cell's modulus a fifth too high. The moduli are Voigt's averages, an upper bound. Neighbours are counted within 1.32 times the cation's usual distance to its three nearest anions, and their means are over the cations. The mean bond length averages each kind of bond's median. The formation energy is from the elements' crystals and molecules, whose runs had their own cutoff and k-meshes, with no correction. The electrons' responses are plain r²SCAN's. The spectrum is of independent electrons on a finer mesh, with the empty bands raised by HSE06's shift. Tauc's line is fitted where α is 30,000 to 200,000 per cm, and no gap is given where it ends well below the cells' lowest transitions. The index is at 633 nm, from ε∞ in a finite field, with that spectrum's dispersion.", "check_against_measurements": {"summary": "Against measurements on dense films and bulk glasses of oxides and oxynitrides, this method's mean error, and its root-mean-square error in a change, were: density 1% low and 5% (45 cases); Young's modulus 18% low and 21% (29 cases); index 1% high and 3% (34 cases); dielectric constant κ 3% low and 37% (76 cases); Tauc gap 13% low and 23% (31 cases, and 1 with no value). Over amorphous materials of all sorts, they were 1% high and 2% for 50 bond lengths, and 1% high and 13% for 53 coordination numbers. No formation energy or thermal conductivity was compared.", "properties": {"density": {"bar": "met", "least_change_taken_as_resolved": "12%"}, "Young's modulus": {"bar": "missed, with an error in a change of 21% (23% among films), against a bar of 11% and 64% for predicting no change", "least_change_taken_as_resolved": "26%"}, "refractive index": {"bar": "missed, with an error in a change of 4.1% among films, against a bar of 3.5% and 19% for predicting no change", "least_change_taken_as_resolved": "7%"}, "dielectric constant κ": {"bar": "missed, with an error in a change of 37% (45% among films), against a bar of 15% and 90% for predicting no change", "least_change_taken_as_resolved": "57%"}, "Tauc gap": {"bar": "missed, with an error in a change of 23%, against a bar of 9% and 39% for predicting no change", "least_change_taken_as_resolved": "26%"}, "mean bond length": {"bar": "missed, with an error in a change of 2.7% among films, against a bar of 2% and 22% for predicting no change", "least_change_taken_as_resolved": "4%"}, "mean coordination number": {"bar": "missed, with an error in a change of 13% (15% among films), against a bar of 10% and 69% for predicting no change", "least_change_taken_as_resolved": "17%"}}}, "atoms_in_the_cell": {"Bi": 4, "La": 6, "O": 65, "Ta": 4, "Te": 20}, "density_g_per_cm3": 6.3, "youngs_modulus_gpa": 52.657, "mean_coordination": 4.765, "mean_bond_length_angstrom": 2.148, "formation_energy_ev_per_atom": -1.88, "static_dielectric_constant": 20.75, "refractive_index": 2.149, "tauc_gap_ev": 3.772, "bulk_modulus_gpa": 42.056, "shear_modulus_gpa": 20.389, "electronic_dielectric_constant": 4.384, "hse06_gap_between_levels_at_gamma_ev": 3.958, "failures": [], "structure_from_the_learned_potential": {"cubic_cell_side_angstrom": 11.573, "positions_angstrom": {"Bi": [[1.859, 3.203, 4.165], [10.672, 9.47, 7.721], [9.405, 1.569, 9.265], [5.706, 0.326, 6.073]], "La": [[2.825, 5.928, 1.985], [6.004, 1.743, 11.197], [4.705, 8.012, 7.357], [1.965, 7.478, 10.16], [1.534, 1.793, 7.757], [10.389, 5.029, 3.633]], "O": [[8.069, 1.194, 3.592], [9.23, 10.179, 2.957], [2.765, 11.401, 7.774], [3.661, 0.7, 5.361], [5.332, 1.789, 7.711], [4.016, 9.496, 5.539], [8.031, 2.145, 7.728], [5.581, 0.034, 3.376], [10.767, 1.567, 7.389], [0.393, 9.358, 3.954], [0.264, 9.181, 9.724], [10.851, 7.096, 5.099], [1.209, 5.222, 3.68], [1.171, 5.847, 6.658], [8.948, 3.451, 2.035], [11.421, 3.529, 5.523], [2.686, 8.206, 2.772], [11.287, 6.149, 9.97], [10.814, 2.704, 0.337], [3.39, 9.091, 9.036], [8.002, 7.351, 10.698], [7.29, 11.475, 1.115], [1.793, 3.991, 8.683], [0.868, 1.072, 5.46], [5.555, 9.678, 10.746], [11.223, 2.504, 3.194], [3.914, 2.885, 10.638], [2.685, 3.448, 6.192], [5.356, 10.434, 7.877], [7.234, 10.184, 4.895], [6.072, 6.559, 9.033], [2.723, 9.69, 0.078], [6.683, 9.143, 2.624], [4.092, 7.374, 0.191], [0.894, 8.548, 6.937], [4.59, 4.458, 7.944], [8.448, 6.165, 1.59], [3.869, 6.165, 5.788], [8.762, 3.653, 4.809], [0.522, 0.559, 1.328], [4.314, 0.323, 0.833], [9.792, 7.585, 7.966], [6.404, 5.104, 11.563], [7.321, 0.148, 9.907], [3.92, 4.232, 3.649], [7.063, 7.699, 7.008], [10.987, 5.232, 1.224], [6.408, 3.665, 9.468], [9.939, 9.709, 5.664], [3.192, 6.538, 8.432], [8.295, 2.419, 11.13], [8.627, 5.512, 8.708], [8.108, 9.32, 9.013], [0.554, 0.506, 9.704], [6.253, 2.431, 5.238], [8.392, 7.668, 4.244], [2.583, 10.847, 3.336], [10.568, 7.537, 2.575], [9.822, 10.919, 10.798], [2.41, 5.224, 11.274], [0.953, 7.459, 0.785], [10.334, 3.582, 9.505], [5.713, 2.362, 1.91], [2.602, 3.339, 1.574], [5.195, 6.531, 3.187]], "Ta": [[10.02, 8.837, 4.065], [7.958, 7.372, 8.61], [2.735, 4.927, 7.411], [7.431, 11.049, 2.872]], "Te": [[10.653, 1.792, 5.472], [2.189, 3.342, 11.305], [5.095, 5.305, 4.604], [6.671, 8.444, 4.413], [10.667, 7.03, 0.732], [2.582, 10.713, 5.365], [4.314, 1.209, 2.475], [7.815, 10.137, 10.745], [10.533, 5.226, 8.529], [9.28, 3.95, 0.2], [0.193, 10.702, 10.912], [6.508, 3.261, 7.48], [4.007, 10.851, 9.122], [4.435, 9.195, 0.695], [7.37, 2.992, 3.727], [1.489, 9.558, 2.34], [1.116, 7.318, 5.475], [6.982, 6.794, 0.65], [10.527, 1.443, 1.787], [5.106, 5.092, 9.824]]}}, "structure_relaxed_by_dft": {"cubic_cell_side_angstrom": 11.641, "positions_angstrom": {"Bi": [[1.824, 3.312, 4.183], [10.722, 9.461, 7.712], [9.478, 1.562, 9.288], [5.771, 0.345, 6.072]], "La": [[2.805, 6.038, 1.992], [6.076, 1.751, 11.309], [4.783, 8.008, 7.371], [2.039, 7.571, 10.201], [1.605, 1.809, 7.756], [10.379, 5.103, 3.607]], "O": [[8.074, 1.202, 3.6], [9.22, 10.231, 2.965], [2.806, 11.452, 7.906], [3.678, 0.652, 5.453], [5.343, 1.798, 7.736], [3.977, 9.495, 5.57], [8.036, 2.165, 7.792], [5.578, 0.05, 3.426], [10.851, 1.833, 7.446], [0.333, 9.495, 3.877], [0.377, 9.312, 9.706], [10.911, 7.132, 5.047], [1.199, 5.383, 3.762], [1.175, 5.875, 6.682], [9.003, 3.388, 2.028], [11.471, 3.674, 5.504], [2.631, 8.295, 2.776], [11.388, 6.161, 10.026], [10.904, 2.626, 0.386], [3.539, 9.113, 9.054], [8.025, 7.303, 10.814], [7.257, 11.513, 1.138], [1.799, 3.997, 8.703], [0.843, 1.198, 5.499], [5.716, 9.627, 10.878], [11.279, 2.598, 3.233], [3.979, 2.988, 10.837], [2.737, 3.492, 6.216], [5.418, 10.479, 7.827], [7.239, 10.25, 4.898], [6.121, 6.521, 9.089], [2.845, 9.758, 11.562], [6.66, 9.205, 2.649], [4.131, 7.441, 0.253], [0.845, 8.555, 6.881], [4.585, 4.461, 8.056], [8.501, 6.069, 1.629], [3.912, 6.177, 5.839], [8.799, 3.678, 4.796], [0.611, 0.552, 1.562], [4.338, 0.331, 0.865], [9.835, 7.592, 8.074], [6.444, 5.071, 0.01], [7.328, 0.101, 10.018], [3.906, 4.348, 3.643], [7.121, 7.677, 7.087], [11.114, 5.27, 1.245], [6.412, 3.644, 9.529], [9.969, 9.694, 5.659], [3.2, 6.588, 8.451], [8.375, 2.391, 11.178], [8.705, 5.497, 8.82], [8.028, 9.298, 9.126], [0.477, 0.57, 9.616], [6.299, 2.46, 5.24], [8.404, 7.743, 4.2], [2.616, 10.901, 3.403], [10.597, 7.619, 2.508], [9.946, 10.951, 10.756], [2.443, 5.307, 11.33], [0.951, 7.531, 0.74], [10.388, 3.59, 9.653], [5.74, 2.357, 1.947], [2.519, 3.477, 1.612], [5.256, 6.624, 3.288]], "Ta": [[10.059, 8.872, 4.028], [7.993, 7.356, 8.708], [2.758, 4.962, 7.448], [7.452, 11.117, 2.904]], "Te": [[10.716, 1.942, 5.533], [2.218, 3.436, 11.403], [5.12, 5.327, 4.631], [6.683, 8.503, 4.415], [10.772, 7.035, 0.691], [2.603, 10.747, 5.41], [4.341, 1.214, 2.502], [7.789, 10.144, 10.838], [10.597, 5.204, 8.632], [9.384, 3.875, 0.214], [0.208, 10.831, 10.842], [6.514, 3.265, 7.552], [4.121, 10.881, 9.127], [4.464, 9.26, 0.712], [7.404, 3.008, 3.733], [1.493, 9.701, 2.358], [1.11, 7.283, 5.448], [7.05, 6.734, 0.705], [10.662, 1.42, 1.891], [5.146, 5.089, 9.915]]}}, "run_times": ["melt and quench on the learned potential PET-MAD-S 1.6 (with VASP's single points, to correct its pressure), 6 runs (96 to 99 atoms): 6,396 to 6,713 s each on 4 vCPUs (AMD EPYC).", "r²SCAN+rVV10 relaxation in VASP, 6 runs (96 to 99 atoms): 636 to 3,826 s each on 16 vCPUs (AMD EPYC, Intel Xeon).", "r²SCAN response to a field in VASP, with no result: 8,351 s on 16 vCPUs (AMD EPYC).", "r²SCAN+rVV10 elastic constants in VASP, 6 runs (96 to 99 atoms): 763 to 3,165 s each on 16 vCPUs (AMD EPYC, Intel Xeon).", "HSE06 levels in VASP, 4 runs (97 to 99 atoms): 274 to 541 s each on 16 vCPUs (AMD EPYC, Intel Xeon).", "r²SCAN optical spectrum in VASP, 4 runs (97 to 99 atoms): 1,179 to 1,538 s each on 16 vCPUs (AMD EPYC, Intel Xeon).", "r²SCAN response to a field in VASP, 3 runs (97 to 99 atoms): 1,901 to 3,458 s each on 16 vCPUs (AMD EPYC, Intel Xeon).", "r²SCAN+rVV10 force constants in VASP, 3 runs (97 to 99 atoms): 799 to 1,214 s each on 16 vCPUs (AMD EPYC).", "r²SCAN response to a field in VASP (again, by damped steps, as the Born charges had missed their sum rule) (99 atoms): 4,094 s on 16 vCPUs (AMD EPYC)."]}